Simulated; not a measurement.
{"formula": "C6H4BClFIO2", "space_group": "P-1", "property": "orbital make-up of the electronic states", "method": {"name": "r²SCAN+rVV10, with Löwdin's projections of the states", "program": "our DFT code", "known_error": "In our tests on 61 crystals, our DFT code and VASP agreed within 0.05 eV on a centre and 1 point on a share nine times in ten, but another choice of orbitals often changes a share by 10 to 60% of itself, and typically moves a centre by 0.1 eV, or by 0.3 for an early metal's d and 0.7 for a metal's p."}, "notes": ["Our DFT code projects the states on free atoms' orbitals, made orthogonal by Löwdin's method, and our own script averages over energy, so counts and shares are approximate.", "A shell's centre is the mean energy of the middle 80% of its filled states, over all its element's atoms, and its marks are the means around their 10% and 90% points. Its count includes its share of the bonds, so a formally empty shell has one too.", "What a shell has below the lowest energy that is counted, as in the 2s bands of N, O and F, is left out, so its count can be short.", "Energies are from the valence-band top, and states are counted down to −12 eV. A shell may have gaps between its marks, so its centre is a mean and needn't be a level. Weight in a distant band can pull a mark far out, and the centre too.", "The shares of the highest filled and the lowest empty state are means over any states that are degenerate with them. Those within 0.3 eV can differ, since a flatter band nearby can outweigh that state.", "The rest of the states lies in shells that aren't named, such as most elements' outer s, or in no orbital, as between the atoms.", "These states are calculated without spin–orbit coupling, which would split I 5p.", "The remaining notes are on the crystal's structure and ground state.", "In a crystal of molecules, the gap in r²SCAN+rVV10 was typically 35 to 45% narrower than by G₀W₀ in our tests."], "values": {"filled_shells": {"C 2p": {"electrons_per_atom": 2.7, "centre_eV": -4.53, "lower_mark_eV": -9.2, "upper_mark_eV": -0.7}, "H 1s": {"electrons_per_atom": 0.6, "centre_eV": -5.87, "lower_mark_eV": -9.4, "upper_mark_eV": -3.2}, "B 2p": {"electrons_per_atom": 1.3, "centre_eV": -4.84, "lower_mark_eV": -8.3, "upper_mark_eV": -2.6}, "O 2p": {"electrons_per_atom": 4.8, "centre_eV": -3.92, "lower_mark_eV": -7.8, "upper_mark_eV": -1.5}, "I 5p": {"electrons_per_atom": 3.8, "centre_eV": -3.34, "lower_mark_eV": -6.7, "upper_mark_eV": -0.4}, "Cl 3p": {"electrons_per_atom": 5.4, "centre_eV": -1.95, "lower_mark_eV": -4.1, "upper_mark_eV": -1.0}, "F 2p": {"electrons_per_atom": 5.3, "centre_eV": -5.55, "lower_mark_eV": -8.9, "upper_mark_eV": -2.8}}, "shares_within_0.3_eV_of_the_valence_band_top_percent": {"C 2p": 53, "I 5p": 24, "Cl 3p": 10, "O 2p": 7, "F 2p": 5, "the rest": 1}, "shares_within_0.3_eV_of_the_conduction_band_bottom_percent": {"I 5p": 50, "Cl 3p": 19, "O 2p": 10, "C 2p": 7, "B 2p": 2, "H 1s": 1, "the rest": 12}, "shares_of_the_highest_filled_state_percent": {"C 2p": 50, "I 5p": 30, "O 2p": 10, "Cl 3p": 4, "F 2p": 4, "the rest": 1}, "shares_of_the_lowest_empty_state_percent": {"I 5p": 49, "Cl 3p": 18, "O 2p": 9, "C 2p": 7, "B 2p": 2, "H 1s": 2, "the rest": 12}}, "structure": {"cell": {"a": 7.369, "b": 10.141, "c": 11.658, "alpha": 109.8, "beta": 99.86, "gamma": 95.92}, "sites": [["C", "2i", 0.0082, 0.0904, 0.3203], ["C", "2i", 0.05, 0.5921, 0.743], ["C", "2i", 0.0603, 0.8845, 0.5718], ["C", "2i", 0.0731, 0.3849, 0.0688], ["C", "2i", 0.0872, 0.4359, 0.1975], ["C", "2i", 0.0897, 0.9896, 0.7995], ["C", "2i", 0.0972, 0.7015, 1.0007], ["C", "2i", 0.2156, 0.6808, 0.8186], ["C", "2i", 0.2401, 0.7365, 0.9477], ["C", "2i", 0.2447, 0.9498, 0.592], ["C", "2i", 0.2728, 0.0519, 0.8121], ["C", "2i", 0.3519, 0.0337, 0.7089], ["H", "2i", 0.0314, 0.5487, 0.6426], ["H", "2i", 0.0293, 1.0039, 0.8802], ["H", "2i", 0.1094, 0.293, 0.7419], ["H", "2i", 0.3264, 0.708, 0.776], ["H", "2i", 0.3532, 0.1163, 0.9049], ["H", "2i", 0.3666, 0.8075, 1.0069], ["H", "2i", 0.3842, 0.4231, 0.8925], ["H", "2i", 0.4941, 0.0828, 0.7183], ["B", "2i", 0.0749, 0.2099, 0.5559], ["B", "2i", 0.2473, 0.4282, 0.0215], ["O", "2i", 0.0173, 0.2417, 0.6642], ["O", "2i", 0.2521, 0.2551, 0.5467], ["O", "2i", 0.2599, 0.3851, 0.8998], ["O", "2i", 0.3943, 0.5154, 0.114], ["I", "2i", 0.2899, 0.1949, 0.3648], ["I", "2i", 0.3544, 0.5604, 0.2959], ["Cl", "2i", 0.2781, 0.5909, 0.5028], ["Cl", "2i", 0.3053, 0.1165, 0.1366], ["F", "2i", 0.1246, 0.7528, 0.1259], ["F", "2i", 0.3224, 0.9304, 0.4926]], "relaxed_in": "r²SCAN+rVV10", "starting_structure": "a measured one from the Crystallography Open Database"}, "ground_state": {"method": "r²SCAN+rVV10", "program": "our DFT code", "energy_above_hull_meV_per_atom": 357, "magnetic_order": "none"}, "notes_on_the_results": {"notes": ["The remaining notes are on the crystal's structure and ground state.", "Its volume ends 6% smaller than in the measured structure from which it began. The calculation leaves out thermal and zero-point expansion."]}, "run_times": {"this_property": ["Our DFT code, r²SCAN+rVV10 single point with density of states (64 atoms, 36 k-points, 288-point k-mesh for the density of states): 6.9 min on 16 vCPUs (Intel Xeon)."]}}